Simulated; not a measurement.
{"formula": "K2PbGeCl6", "space_group": "R3", "property": "band gap", "method": {"name": "HSE06, without phonons or spin–orbit coupling, but for the values that name the coupling", "program": "dft", "known_error": "In our tests on 56 compounds of Tl, Pb or Bi, HSE06 without spin–orbit coupling missed the measured gap by 0.5 eV on average, and was usually too wide."}, "notes": ["The change that spin–orbit coupling makes to the gap is from HSE06 made self-consistent with it.", "If this is a halide perovskite, its gap with the coupling is far too narrow: in our tests by 0.5 eV with germanium, and in static cubic cells by 1.1 to 2.1 with tin and 1.5 with lead."], "structure": {"cell": {"a": 7.708, "c": 17.615}, "sites": [["K", "3a", 0, 0, 0], ["K", "3a", 0, 0, 0.4968], ["Pb", "3a", 0, 0, 0.2294], ["Ge", "3a", 0, 0, 0.7217], ["Cl", "9b", 0.0752, 0.3627, 0.8034], ["Cl", "9b", 0.0924, 0.7049, 0.3079]], "relaxed_in": "r²SCAN+rVV10", "starting_structure": "a calculated one from the Alexandria database"}, "values": {"band_gap_eV": 3.71, "gap_type": "direct", "valence_top_at": "Γ", "conduction_bottom_at": "Γ", "least_direct_gap_eV": 3.71, "band_gap_with_spin_orbit_eV": 3.02, "gap_type_with_spin_orbit": "indirect, but nearly direct", "least_direct_gap_with_spin_orbit_eV": 3.03}, "ground_state": {"method": "r²SCAN+rVV10", "program": "dft", "energy_above_hull_meV_per_atom": 61, "band_gap_eV": 3.23, "band_gap_with_spin_orbit_eV": 2.55, "magnetic_order": "none"}, "run_times": {"this_property": ["HSE06 single point with band energies, 2 runs (10 atoms): 22 s (3×3×3 k-mesh, bands at 1 k-point) and 32 s (16 k-points, bands at 2 k-points) on 16 vCPUs (Intel Xeon).", "HSE06+SOC single point with band energies (10 atoms, 16 k-points, bands at 2 k-points): 2.4 min on 16 vCPUs (Intel Xeon).", "Together these used 53 vCPU-minutes."]}}